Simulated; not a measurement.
{"formula": "KAlMo2O8", "space_group": "P-3m1", "property": "effective masses", "method": {"name": "r²SCAN without spin–orbit coupling or phonons, as the bare bands' conductivity masses, averaged over each edge's carriers at 300 K", "program": "The DFT code and BoltzTraP2 26.3.1"}, "notes": ["A carrier's mass is the harmonic mean over directions.", "The distance to the next band is the least at one k-point, among the states within 0.1 eV of the edge.", "Values are capped at 50 mₑ. A heavier mass is only rough, and the interpolation's noise can make it far too light.", "The remaining notes are on the crystal's structure and ground state.", "In a wide-gap oxide of Ti, V, Nb, Ta, Mo or W, the gap in r²SCAN is typically 0 to 15% below the measured edge of absorption, by our tests."], "caution": "Some of these results are doubtful; see the notes after them.", "structure": {"cell": {"a": 5.554, "c": 7.024}, "sites": [["K", "1a", 0, 0, 0], ["Al", "1b", 0, 0, 0.5], ["Mo", "2d", "1/3", "2/3", 0.2618], ["O", "2d", "1/3", "2/3", 0.0166], ["O", "6i", 0.158, 0.842, 0.341]], "relaxed_in": "r²SCAN", "starting_structure": "a calculated one from the Materials Project"}, "values": {"electron_mass_mₑ": 6.5, "electron_masses_by_direction_mₑ": {"in the ab plane": 5.4, "along c": 10}, "electron_density_of_states_mass_mₑ": 14, "effective_density_of_conduction_states_at_300_K_per_cm3": 1.3e+21, "conduction_bottom_at": "Γ", "distance_to_the_next_conduction_band_eV": 0.0, "hole_mass_mₑ": 3.0, "hole_masses_by_direction_mₑ": {"in the ab plane": 2.0, "along c": "over 50"}, "hole_density_of_states_mass_mₑ": 5.2, "effective_density_of_valence_states_at_300_K_per_cm3": 3e+20, "valence_top_at": "Γ", "distance_to_the_next_valence_band_eV": 0.08}, "ground_state": {"method": "r²SCAN", "program": "dft", "energy_above_hull_meV_per_atom": 0, "magnetic_order": "none"}, "notes_on_the_results": {"notes": ["Two bands meet at the conduction bottom.", "Holes, whose edge lies at Γ: 2.05 mₑ in the ab plane and 52 along c, with a harmonic mean of 3.01. Their density-of-states mass, with all bands and valleys, is 5.20 mₑ. At the edge's own wavevector, the next band lies 0.34 eV lower. Among the states within 0.1 eV of the edge, that vertical distance falls to about 0.08 eV."], "on_the_method": {"known_error": "We have no test on bands as narrow as its electrons' and holes', whose masses depend strongly on the functional, and whose real carriers often hop as small polarons."}}, "run_times": {"this_property": ["r²SCAN single point with band energies, 2 runs (12 atoms, 4×4×4 k-mesh): 6 s (bands at 1 k-point) and 9 s (bands at 38 k-points) on 4 vCPUs (AMD EPYC).", "r²SCAN single point with band energies, 4 runs (12 atoms, 4×4×4 k-mesh): from 6 s (bands at 221 k-points) to 13 s (bands at 320 k-points) on 16 vCPUs (AMD EPYC), summing to 35 s.", "BoltzTraP2, band interpolation and Boltzmann transport (12 atoms, 10 bands, 470 irreducible k-points): 10 s on 4 vCPUs (AMD EPYC).", "Together these used 11 vCPU-minutes."]}}